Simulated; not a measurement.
{"material": "amorphous Ta₀.₆Si₀.₄O₂.₃ on Si₃Ge", "family": "amorphous insulators on silicon, germanium and other cubic channels", "design": {"channel": "Si3Ge", "host": "Ta", "guest": "Si", "share": 0.4, "nitrogen": 0}, "what": "one cell of amorphous Ta₀.₆Si₀.₄O₂.₃", "formula": "Ta18O69Si12", "method": "Quenched from the melt with the learned potential PET-MAD, which also gave the vibrations, and relaxed with its cell in r²SCAN (our DFT code). The gap with vibrations is from one snapshot, so its difference from the gap at rest is noisy. A gap is at Γ. It passes over one filled level for every 20 anions, and up to as many empty ones that are spread over fewer than ten atoms. The optical permittivity is from r²SCAN in VASP.", "check_against_measurements": {"summary": "This method failed its check, against internal photoemission from one group on 12 channels and photoemission from seven groups on silicon. Between channels, a change in the insulator's conduction edge over the channel's valence edge was 0.68 eV off (root mean square), where 0.5 was allowed and predicting no change gives 0.70. A change of insulator was 0.69 eV off for electrons, against 0.64, and 0.87 for holes, against 0.92. Without silica, both were about twice as far off as predicting no change. Against internal photoemission, the conduction edges of insulators other than silica lay 0.5 eV too low on silicon, on average, and 0.5 eV too high on germanium. Barriers for holes were 0.7 eV too high on average, and Al₂O₃'s and HfO₂'s on silicon 0.9 to 2.3 eV too high. Nine of the alloy channels weren't compared, SiGe among them. The channel's gap, which the barrier for electrons subtracts, is unchecked, as are the density, the permittivity and the bonds.", "properties": {}}, "caveats": ["By our own rule, a cell is partly crystallised if its cations' strongest Bragg peak is over half a perfect crystal's. Glassy ones have 0.15 to 0.4 of it, and some lie between.", "The hybrid's gaps of these glasses can miss those of real films by about 2 eV either way. Silica's is 9.9 eV against a measured 8.9 (Afanas'ev and Stesmans, 2000)."], "quench_ps": 13.8, "partly_crystallised": false, "density_g_cm3": 4.966, "optical_permittivity_zz": 3.155, "gap_ev": {"r2scan": 4.362, "hse06": 5.41, "dielectric_dependent_pbe0": 6.826, "dielectric_dependent_pbe0_with_vibrations": 6.412}, "cations": {"Si": {"anions_around": 4.0, "median_bond_angstrom": 1.621}, "Ta": {"anions_around": 5.222, "median_bond_angstrom": 1.917}}, "largest_force_left_ev_angstrom": 0.023, "structure_from_learned_potential": {"lattice_angstrom": [[11.56, 0.0, 0.0], [0.0, 11.56, 0.0], [0.0, 0.0, 11.56]], "sites_fractional": [["Si", 0.153, 0.0618, 0.6003], ["Si", 0.5407, 0.786, 0.181], ["Si", 0.7649, 0.3788, 0.918], ["Ta", 0.4533, 0.5701, 0.7013], ["Ta", 0.0542, 0.6436, 0.2449], ["O", 0.3871, 0.5194, 0.3373], ["O", 0.2999, 0.9146, 0.1013], ["Ta", 0.7936, 0.1137, 0.2323], ["O", 0.8316, 0.5631, 0.6139], ["O", 0.2751, 0.996, 0.5928], ["O", 0.0412, 0.0572, 0.0684], ["O", 0.7253, 0.7725, 0.5926], ["O", 0.6099, 0.5334, 0.0748], ["Si", 0.4199, 0.9772, 0.0657], ["O", 0.3975, 0.1609, 0.753], ["O", 0.0387, 0.7487, 0.7032], ["O", 0.8172, 0.2309, 0.6758], ["O", 0.9787, 0.3831, 0.5427], ["O", 0.8259, 0.4226, 0.7963], ["O", 0.6157, 0.1051, 0.8143], ["O", 0.4543, 0.1023, 0.4008], ["O", 0.0743, 0.775, 0.1229], ["Si", 0.7406, 0.6556, 0.6707], ["O", 0.8851, 0.0006, 0.3045], ["Ta", 0.0793, 0.8803, 0.7992], ["O", 0.7854, 0.9799, 0.6883], ["Ta", 0.9285, 0.1589, 0.0156], ["Ta", 0.8435, 0.3993, 0.6339], ["O", 0.4317, 0.0407, 0.9433], ["O", 0.2216, 0.626, 0.231], ["O", 0.0103, 0.2977, 0.9693], ["O", 0.2878, 0.355, 0.7474], ["O", 0.4644, 0.9485, 0.7433], ["O", 0.9514, 0.8254, 0.891], ["O", 0.0423, 0.7701, 0.3573], ["Ta", 0.4697, 0.1975, 0.2622], ["Ta", 0.1769, 0.6825, 0.6421], ["O", 0.0909, 0.5718, 0.562], ["O", 0.9816, 0.5943, 0.889], ["O", 0.5447, 0.869, 0.294], ["Ta", 0.3628, 0.3904, 0.4379], ["O", 0.6257, 0.3811, 0.917], ["O", 0.6312, 0.0968, 0.2757], ["O", 0.1873, 0.4588, 0.9198], ["Ta", 0.778, 0.1152, 0.7817], ["Ta", 0.6908, 0.3745, 0.3756], ["Ta", 0.5055, 0.4113, 0.0337], ["O", 0.7941, 0.6967, 0.7905], ["Ta", 0.5585, 0.979, 0.406], ["O", 0.8326, 0.4536, 0.0183], ["O", 0.6658, 0.726, 0.1819], ["Si", 0.0768, 0.4647, 0.4762], ["O", 0.8931, 0.6349, 0.2143], ["O", 0.9071, 0.8902, 0.5114], ["O", 0.7012, 0.9758, 0.4837], ["O", 0.4327, 0.4918, 0.562], ["O", 0.778, 0.2486, 0.3467], ["Ta", 0.3693, 0.8678, 0.6361], ["Ta", 0.1364, 0.9196, 0.101], ["O", 0.1865, 0.1908, 0.6405], ["O", 0.7144, 0.3922, 0.5353], ["O", 0.4241, 0.5037, 0.8564], ["O", 0.8096, 0.6869, 0.0065], ["O", 0.6204, 0.5839, 0.6935], ["O", 0.2666, 0.762, 0.5362], ["Si", 0.7828, 0.8997, 0.572], ["O", 0.1166, 0.9656, 0.2604], ["Ta", 0.0319, 0.4632, 0.9756], ["O", 0.5435, 0.2997, 0.1459], ["O", 0.7253, 0.4901, 0.2735], ["O", 0.8942, 0.2272, 0.1656], ["O", 0.2336, 0.8243, 0.7473], ["O", 0.9052, 0.0675, 0.87], ["O", 0.435, 0.6992, 0.1969], ["O", 0.4243, 0.084, 0.1582], ["O", 0.0378, 0.5164, 0.3544], ["O", 0.0862, 0.0423, 0.4791], ["O", 0.3397, 0.2825, 0.3048], ["Ta", 0.7538, 0.5972, 0.1303], ["Si", 0.3113, 0.4117, 0.8725], ["Si", 0.3151, 0.2402, 0.6732], ["O", 0.2027, 0.4027, 0.465], ["O", 0.5195, 0.8785, 0.0768], ["O", 0.7924, 0.2392, 0.9192], ["O", 0.5367, 0.3285, 0.3773], ["O", 0.0682, 0.0078, 0.6996], ["O", 0.4755, 0.893, 0.5123], ["O", 0.4488, 0.728, 0.6872], ["Si", 0.8876, 0.7012, 0.8924], ["Si", 0.3546, 0.5861, 0.2173], ["O", 0.7903, 0.0628, 0.0811], ["Si", 0.4792, 0.0666, 0.8148], ["O", 0.3768, 0.3257, 0.9614], ["Ta", 0.0117, 0.9299, 0.3835], ["O", 0.2783, 0.5864, 0.7181], ["O", 0.0568, 0.5154, 0.1179], ["O", 0.3841, 0.4979, 0.1124], ["O", 0.3796, 0.2717, 0.5543], ["O", 0.1541, 0.9266, 0.9329]]}, "structure_after_r2scan": {"lattice_angstrom": [[11.336, -0.117, 0.254], [-0.117, 11.646, 0.256], [0.254, 0.256, 11.914]], "sites_fractional": [["Si", 0.1591, 0.053, 0.5968], ["Si", 0.5293, 0.8021, 0.1947], ["Si", 0.7646, 0.3695, 0.9122], ["Ta", 0.4485, 0.5672, 0.6859], ["Ta", 0.0495, 0.645, 0.239], ["O", 0.3975, 0.5167, 0.3252], ["O", 0.3008, 0.9297, 0.0814], ["Ta", 0.8011, 0.115, 0.2345], ["O", 0.8363, 0.5671, 0.6108], ["O", 0.2865, 0.9974, 0.6093], ["O", 0.0359, 0.0524, 0.0577], ["O", 0.7349, 0.7766, 0.6034], ["O", 0.6113, 0.5296, 0.0892], ["Si", 0.4247, 0.9993, 0.0727], ["O", 0.3973, 0.1565, 0.7515], ["O", 0.0323, 0.7432, 0.7001], ["O", 0.832, 0.2332, 0.6741], ["O", 0.9894, 0.3965, 0.5497], ["O", 0.8115, 0.4203, 0.7875], ["O", 0.6197, 0.1035, 0.7978], ["O", 0.449, 0.092, 0.4119], ["O", 0.0766, 0.7751, 0.1194], ["Si", 0.7436, 0.6532, 0.6713], ["O", 0.8999, 0.0106, 0.3074], ["Ta", 0.0725, 0.8694, 0.7956], ["O", 0.7955, 0.9852, 0.6752], ["Ta", 0.9242, 0.1562, 0.0073], ["Ta", 0.8447, 0.4036, 0.6319], ["O", 0.4515, 0.0673, 0.9542], ["O", 0.2183, 0.6189, 0.2317], ["O", 0.0178, 0.2893, 0.964], ["O", 0.272, 0.3337, 0.7655], ["O", 0.4525, 0.9434, 0.7751], ["O", 0.9367, 0.8134, 0.8842], ["O", 0.0426, 0.7709, 0.3444], ["Ta", 0.4627, 0.1935, 0.2792], ["Ta", 0.1747, 0.687, 0.6315], ["O", 0.0939, 0.5989, 0.5311], ["O", 0.9815, 0.5883, 0.8879], ["O", 0.5215, 0.8618, 0.3155], ["Ta", 0.3679, 0.3963, 0.4399], ["O", 0.624, 0.3819, 0.9317], ["O", 0.6316, 0.0942, 0.2857], ["O", 0.1867, 0.459, 0.9223], ["Ta", 0.7871, 0.111, 0.7728], ["Ta", 0.6942, 0.3732, 0.3783], ["Ta", 0.5041, 0.4069, 0.0486], ["O", 0.7841, 0.6743, 0.7958], ["Ta", 0.5615, 0.9751, 0.4124], ["O", 0.8449, 0.4305, 0.0026], ["O", 0.6582, 0.7446, 0.1902], ["Si", 0.0782, 0.4812, 0.4685], ["O", 0.8849, 0.6437, 0.2147], ["O", 0.9192, 0.8898, 0.505], ["O", 0.7122, 0.9703, 0.4751], ["O", 0.4406, 0.5005, 0.544], ["O", 0.781, 0.2533, 0.3363], ["Ta", 0.3754, 0.8695, 0.6579], ["Ta", 0.135, 0.9221, 0.0875], ["O", 0.1826, 0.1815, 0.6393], ["O", 0.7226, 0.389, 0.5309], ["O", 0.417, 0.4946, 0.8308], ["O", 0.8017, 0.67, 0.0081], ["O", 0.6185, 0.5812, 0.6802], ["O", 0.2759, 0.7809, 0.5427], ["Si", 0.7926, 0.9026, 0.5675], ["O", 0.125, 0.9654, 0.2444], ["Ta", 0.0245, 0.4592, 0.9815], ["O", 0.54, 0.2992, 0.1601], ["O", 0.7167, 0.4988, 0.2819], ["O", 0.8992, 0.2262, 0.1546], ["O", 0.2297, 0.8094, 0.7522], ["O", 0.9046, 0.0618, 0.8684], ["O", 0.4282, 0.7064, 0.189], ["O", 0.4148, 0.0928, 0.1706], ["O", 0.0253, 0.5157, 0.35], ["O", 0.1132, 0.029, 0.4722], ["O", 0.3354, 0.279, 0.3216], ["Ta", 0.7377, 0.6142, 0.1474], ["Si", 0.3074, 0.4038, 0.8738], ["Si", 0.3079, 0.2354, 0.6798], ["O", 0.2061, 0.4211, 0.4604], ["O", 0.5239, 0.9043, 0.0988], ["O", 0.789, 0.2307, 0.9105], ["O", 0.5376, 0.3212, 0.3847], ["O", 0.0637, 0.993, 0.6896], ["O", 0.4947, 0.9043, 0.5426], ["O", 0.4478, 0.7248, 0.6939], ["Si", 0.8787, 0.6853, 0.891], ["Si", 0.3545, 0.5857, 0.213], ["O", 0.7868, 0.0606, 0.0923], ["Si", 0.4799, 0.0697, 0.8198], ["O", 0.3778, 0.3327, 0.9696], ["Ta", 0.0273, 0.9301, 0.3758], ["O", 0.2699, 0.5753, 0.6906], ["O", 0.0459, 0.5202, 0.1152], ["O", 0.3813, 0.5033, 0.1091], ["O", 0.3743, 0.2842, 0.5647], ["O", 0.1443, 0.9184, 0.9235]]}, "run_times": ["r²SCAN and HSE06 on the channel's crystal in our DFT code (8 atoms): 120 s on 16 vCPUs (Intel Xeon).", "melt, quench and vibrations of the glass with PET-MAD, 6 runs (99 atoms): 1,942 to 2,043 s each on 4 vCPUs (AMD EPYC).", "r²SCAN relaxation of the glass in our DFT code, 6 runs (99 atoms): 217 to 488 s each on 16 vCPUs (AMD EPYC, Intel Xeon).", "levels of the glass in our DFT code, once with HSE06 and twice with dielectric-dependent PBE0, 6 runs (99 atoms): 219 to 528 s each on 16 vCPUs (AMD EPYC, Intel Xeon).", "melt and quench of the insulator on the channel with PET-MAD, 10 runs (226 atoms): 514 to 2,486 s each on 16 vCPUs (AMD EPYC, Intel Xeon).", "r²SCAN relaxation of the stack in our DFT code, 10 runs (226 atoms): 170 to 491 s each on 16 vCPUs (AMD EPYC, Intel Xeon)."]}